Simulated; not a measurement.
{"formula": "Ba2SiS4", "space_group": "P2_1/m", "property": "orbital make-up of the electronic states", "method": {"name": "r²SCAN+rVV10, with Löwdin's projections of the states", "program": "our DFT code", "known_error": "In our tests on 61 crystals, our DFT code and VASP agreed within 0.05 eV on a centre and 1 point on a share nine times in ten, but another choice of orbitals often changes a share by 10 to 60% of itself, and typically moves a centre by 0.1 eV, or by 0.3 for an early metal's d and 0.7 for a metal's p."}, "notes": ["Our DFT code projects the states on free atoms' orbitals, made orthogonal by Löwdin's method, and our own script averages over energy, so counts and shares are approximate.", "A shell's centre is the mean energy of the middle 80% of its filled states, over all its element's atoms, and its marks are the means around their 10% and 90% points. Its count includes its share of the bonds, so a formally empty shell has one too.", "Energies are from the valence-band top, and states are counted down to −17 eV. A shell may have gaps between its marks, so its centre is a mean and needn't be a level. Weight in a distant band can pull a mark far out, and the centre too.", "The shares of the highest filled and the lowest empty state are means over any states that are degenerate with them. Those within 0.3 eV can differ, since a flatter band nearby can outweigh that state.", "The rest of the states lies in shells that aren't named, such as most elements' outer s, or in no orbital, as between the atoms. Most metals' empty p shells aren't projected on, so their neighbours' counts and shares take in part of that weight.", "The empty d shell of Ba is projected on for the shares, and not for the counts.", "The d shell of Ba is wide enough to take in part of the neighbours' states, so its weight in the filled states can be too high.", "These states are calculated without spin–orbit coupling, which would split Ba 5p.", "The remaining notes are on the crystal's structure and ground state.", "The gap in r²SCAN+rVV10 is typically 20 to 30% too narrow, by our tests."], "structure": {"cell": {"a": 6.594, "b": 6.724, "c": 8.898, "beta": 109.3}, "sites": [["Ba", "2e", 0.2066, 0.25, 0.0381], ["Ba", "2e", 0.3025, 0.25, 0.5825], ["Si", "2e", 0.8028, 0.25, 0.2172], ["S", "2e", 0.59, 0.25, 0.3522], ["S", "2e", 0.6514, 0.25, 0.9636], ["S", "4f", -0.007, 0.4993, 0.722]], "relaxed_in": "r²SCAN+rVV10", "starting_structure": "a calculated one from the Alexandria database"}, "values": {"filled_shells": {"Ba 5p": {"electrons_per_atom": 6.0, "centre_eV": -11.82, "lower_mark_eV": -12.6, "upper_mark_eV": -11.0}, "Si 3p": {"electrons_per_atom": 2.3, "centre_eV": null, "lower_mark_eV": null, "upper_mark_eV": -3.0}, "S 3p": {"electrons_per_atom": 5.0, "centre_eV": -1.66, "lower_mark_eV": -4.3, "upper_mark_eV": -0.4}}, "shares_within_0.3_eV_of_the_valence_band_top_percent": {"S 3p": 92, "Ba 5d": 5, "the rest": 3}, "shares_within_0.3_eV_of_the_conduction_band_bottom_percent": {"Ba 5d": 65, "S 3p": 9, "Si 3p": 7, "the rest": 19}, "shares_of_the_highest_filled_state_percent": {"S 3p": 93, "Ba 5d": 4, "the rest": 3}, "shares_of_the_lowest_empty_state_percent": {"Ba 5d": 71, "S 3p": 8, "Si 3p": 4, "the rest": 18}}, "ground_state": {"method": "r²SCAN+rVV10", "program": "our DFT code", "energy_above_hull_meV_per_atom": 0, "magnetic_order": "none"}, "notes_on_the_results": {"notes": ["Part of Si 3p lies far down, among the s bands, which pull its lower mark down to −12.5 eV, and can pull its centre too, which comes out at −6.50 eV, so neither is given as a value.", "The highest energy at which Ba 5p holds most of the states is −10.67 eV, and the next band begins 4.30 eV above that."]}, "run_times": {"this_property": ["Our DFT code, r²SCAN+rVV10 single point with density of states, 2 runs (14 atoms, 48 k-points, 567-point k-mesh for the density of states): 34 to 37 s each on 16 vCPUs (AMD EPYC).", "Of these, the runs added for the analysis of the shells (methods run: r²SCAN+rVV10) used 9.1 vCPU-minutes.", "Of these, the runs added for the analysis of the band edges (methods run: r²SCAN+rVV10) used 9.9 vCPU-minutes.", "A calculation may also rest on runs that weren't added for it."]}}